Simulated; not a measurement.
{"material": "amorphous SiO₂/largely crystalline HfO₂ with an oxide layer of 50% Dy and 50% Nd", "family": "dipole layers between amorphous silica and largely crystalline hafnia", "design": {"dopant": "Dy", "codopant": "Nd", "share": 50}, "added_cations_1e14_per_cm2": {"Dy": 3.63, "Nd": 3.63}, "method": "Learned potentials made this structure. NEP89 quenched the two films, and PET-MAD relaxed them, and then, with every mass set to 25 u, melted the middle of the stack at 5000 K, held it at 3200 K for 4.5 ps, cooled it to 1400 K in 9 ps and then to 100 K, and relaxed it. r²SCAN in our DFT code at 500 eV (PAW, Γ point, dipole correction) then relaxed it for up to 12 steps, towards 0.12 eV/Å. Atoms tagged 0 stayed where the potentials put them, and those tagged 2 moved as one body. The undoped stacks' and crystalline oxides' values were calculated beforehand in our DFT code, with the same PAW files. A threshold shift is the vacuum step of a blank, which is the same stack with a layer of HfO₂, less this stack's. The learned potential is poor for open 4f shells, so it melted Y in place of Dy, and only the DFT relaxation tells the two apart. There Dy is trivalent, with its 4f electrons held in the core, so their levels are left out of the gap. The learned potential is poor for open 4f shells, so it melted La in place of Nd, and only the DFT relaxation tells the two apart. There Nd is trivalent, with its 4f electrons held in the core, so their levels are left out of the gap.", "check_against_measurements": "This method missed its check: for six elements, differences between mean shifts were 0.32 V off, where 0.25 was allowed and predicting no change gives 0.44. That supports a large change's direction, and not its size. The other quantities are unchecked. Measured with Dy alone, in other stacks: about −0.25 V from a 1 nm cap, of which an unknown share reached the interface (Van Elshocht et al., Journal of Vacuum Science and Technology B 27, 209, 2009). No measured shift was compared for Nd.", "limits": "There is no silicon channel, gate metal or fixed charge, and the layer was put at the interface by hand. The potentials have no explicit long-range electrostatics. PET-MAD's energies favour large dipoles more than r²SCAN's do, so it probably exaggerates differences between layers. The slab's free faces can set its gap. The melt's height is fixed by an assumed volume for each oxide, which the added thickness mostly repeats.", "note": "This is one small glass. Its step scatters from glass to glass by 0.6 to 1.2 V, depending on the layer, so only the mean of many is a prediction. A state's shares are as our DFT code divides it among the atoms, and another division would give other shares.", "caution": "Some of these results are doubtful; see the notes after them.", "zero_of_the_shifts": "The blank only adds HfO₂ to HfO₂, which should shift nothing, yet its vacuum step lies 0.26 ± 0.05 V from that of the stack with no layer, for an unknown cause. So the zero of these shifts is unsure by about that much, and those from the blank were mostly more negative than the measured ones.", "threshold_shift_of_all_cells_V": {"mean": -0.592, "standard_error": 0.069, "cells": 128, "mean_from_the_stack_with_no_layer": -0.327}, "r2SCAN": {"vacuum_step_hafnia_less_silica_eV": -1.573, "slab_gap_eV": 3.915, "highest_filled_state_shares": {"Si": 0.01, "O": 0.94, "Hf": 0.04, "Dy": 0.01, "Nd": 0.0}, "lowest_empty_state_shares": {"Si": 0.0, "O": 0.39, "Hf": 0.61, "Dy": 0.0, "Nd": 0.0}, "threshold_shift_V": -0.054, "largest_force_left_eV_per_angstrom": 0.055, "dopants": {"Dy": {"effective_coordination_number": 4.55, "oxygen_bond_angstrom": 2.216, "share_of_its_oxygens_on_Si": 0.59, "share_of_its_oxygens_on_Hf": 0.35}, "Nd": {"effective_coordination_number": 5.1, "oxygen_bond_angstrom": 2.375, "share_of_its_oxygens_on_Si": 0.53, "share_of_its_oxygens_on_Hf": 0.63}}, "Si_O_Si_bridges": 37, "oxygens_on_one_Si": 22, "O_O_bonds": 0}, "structure_from_the_learned_potentials": {"cell_angstrom": [10.5, 10.5, 29.0], "elements": "Si Si O O Si O O Si O Si Si Si O O O O Si Si O O O O Si O O O O O Si O Si O O O O O Si O Si O Si O O O O O O O O O Si O Si Si Si Si O Si O O O O O Si Si O O O O O O Si O O O O O O Hf O O O O O Hf O O Hf O Hf O O Hf O O O Hf Hf O Hf Hf O O Hf O O O O Hf Hf O Hf Hf Hf O O O O Hf O O O O O O O Hf O Hf Hf O O Hf O O O O Hf Hf Hf O Hf O O Dy O O Dy Nd O O Nd O O O O Dy O O Dy O Nd Nd O", "tags": "10011110111001011101001010100101101010011100011111101000111000010011101011221221211222222111112112122221121222212121111222111111212221212121112211111111111111111111", "positions_angstrom": [[8.111, 2.605, 11.294], [10.06, 7.42, 6.123], [2.42, 7.739, 7.262], [3.664, 8.098, 9.647], [1.939, 1.096, 14.654], [0.619, 3.474, 9.228], [6.803, 6.111, 9.775], [6.4, 3.985, 6.669], [5.7, 0.172, 10.505], [2.267, 1.527, 11.841], [8.773, 3.599, 16.897], [7.18, 6.887, 5.817], [9.618, 8.591, 7.175], [5.482, 3.017, 15.227], [2.889, 2.609, 8.185], [0.697, 9.237, 9.59], [10.382, 4.371, 10.298], [7.61, 4.787, 9.376], [6.654, 5.325, 5.727], [0.853, 5.493, 10.942], [2.307, 5.9, 5.466], [6.117, 7.909, 5.086], [7.028, 6.863, 11.202], [0.992, 3.598, 6.66], [4.139, 4.295, 9.804], [8.722, 7.001, 5.257], [1.914, 10.421, 15.746], [6.251, 1.048, 8.233], [8.091, 9.01, 7.54], [3.91, 1.503, 11.966], [3.432, 8.661, 8.112], [1.885, 0.866, 10.429], [7.207, 3.626, 10.431], [0.709, 1.144, 8.107], [5.921, 8.058, 11.194], [4.889, 4.062, 7.239], [0.328, 7.218, 14.364], [2.571, 5.163, 7.94], [4.986, 8.916, 5.711], [3.983, 9.45, 11.994], [1.48, 0.037, 9.072], [3.45, 1.718, 14.617], [0.806, 8.001, 5.219], [0.138, 6.085, 6.884], [6.625, 2.439, 6.088], [8.056, 4.913, 17.505], [8.071, 1.233, 10.41], [10.213, 5.753, 14.007], [1.565, 0.719, 13.12], [9.179, 5.222, 9.609], [4.969, 0.265, 11.951], [2.778, 10.134, 8.104], [4.292, 8.081, 11.166], [1.266, 2.675, 7.994], [3.678, 4.028, 8.306], [6.469, 0.862, 6.609], [8.458, 7.63, 11.364], [4.008, 3.261, 14.593], [9.784, 8.174, 15.252], [7.447, 4.266, 7.869], [7.717, 10.283, 6.552], [4.834, 8.659, 7.317], [3.55, 8.438, 5.025], [6.962, 0.386, 9.546], [1.484, 5.181, 6.714], [7.299, 7.582, 7.302], [1.775, 3.044, 12.064], [7.773, 9.55, 9.042], [0.995, 2.264, 15.307], [5.354, 0.035, 5.684], [6.112, 0.356, 13.087], [2.321, 7.546, 5.647], [3.492, 2.479, 17.676], [3.284, 9.762, 18.835], [3.648, 4.363, 23.924], [6.093, 7.857, 23.972], [7.867, 1.228, 20.269], [6.413, 6.105, 22.16], [7.53, 0.857, 22.44], [10.093, 4.332, 19.874], [3.692, 6.102, 21.964], [1.182, 8.638, 17.786], [1.891, 7.708, 20.343], [8.947, 9.605, 21.963], [7.53, 4.356, 22.446], [8.901, 7.858, 23.921], [3.647, 0.858, 23.915], [2.282, 7.854, 22.442], [6.088, 0.853, 23.965], [1.575, 3.583, 17.002], [1.196, 2.622, 18.709], [10.253, 4.128, 16.447], [1.442, 9.58, 19.617], [8.22, 2.985, 15.51], [8.895, 0.859, 23.916], [5.859, 9.64, 18.312], [0.997, 5.863, 19.733], [10.195, 6.105, 23.549], [6.706, 6.536, 19.194], [2.282, 4.356, 22.446], [4.946, 9.603, 23.543], [6.412, 2.607, 22.158], [1.167, 9.606, 22.162], [6.477, 2.512, 19.616], [1.706, 7.037, 15.234], [6.092, 4.352, 23.975], [6.563, 7.806, 14.712], [8.94, 2.61, 21.964], [4.944, 6.104, 23.551], [2.278, 0.857, 22.444], [3.691, 2.613, 21.965], [8.455, 5.573, 19.335], [7.533, 7.855, 22.445], [3.122, 2.588, 19.715], [1.162, 6.105, 22.155], [10.365, 0.239, 19.1], [4.86, 4.054, 19.326], [5.18, 7.949, 20.681], [9.831, 2.139, 19.783], [8.899, 4.363, 23.921], [3.694, 9.603, 21.959], [1.161, 2.606, 22.154], [8.632, 0.262, 14.848], [4.018, 6.649, 18.362], [2.402, 4.407, 20.376], [2.159, 0.896, 20.41], [2.526, 7.381, 17.015], [7.867, 2.464, 12.869], [10.194, 9.605, 23.551], [4.898, 6.151, 20.009], [0.843, 7.853, 23.971], [0.838, 0.857, 23.973], [4.944, 2.606, 23.55], [4.881, 1.352, 19.995], [0.842, 4.353, 23.972], [7.408, 4.16, 20.375], [3.651, 7.856, 23.914], [4.909, 9.752, 19.984], [10.192, 2.606, 23.548], [5.008, 3.964, 17.144], [3.198, 4.086, 15.779], [6.972, 1.462, 14.675], [6.418, 9.604, 22.152], [8.941, 6.107, 21.963], [5.251, 6.249, 13.93], [4.036, 8.439, 16.319], [4.098, 4.257, 13.346], [0.061, 7.643, 10.878], [10.178, 10.09, 16.558], [6.381, 2.671, 17.681], [9.882, 6.915, 19.258], [9.959, 3.587, 13.88], [8.965, 2.458, 18.061], [6.016, 0.268, 15.828], [5.425, 5.624, 16.107], [0.406, 8.027, 12.936], [4.198, 0.087, 16.82], [3.784, 6.814, 12.042], [6.778, 5.938, 12.49], [3.007, 4.776, 11.476], [9.621, 3.337, 11.336], [6.182, 7.688, 17.023], [8.092, 8.851, 13.584], [1.704, 5.49, 17.853]]}, "structure_after_r2SCAN": {"cell_angstrom": [10.5, 10.5, 29.0], "elements": "Si Si O O Si O O Si O Si Si Si O O O O Si Si O O O O Si O O O O O Si O Si O O O O O Si O Si O Si O O O O O O O O O Si O Si Si Si Si O Si O O O O O Si Si O O O O O O Si O O O O O O Hf O O O O O Hf O O Hf O Hf O O Hf O O O Hf Hf O Hf Hf O O Hf O O O O Hf Hf O Hf Hf Hf O O O O Hf O O O O O O O Hf O Hf Hf O O Hf O O O O Hf Hf Hf O Hf O O Dy O O Dy Nd O O Nd O O O O Dy O O Dy O Nd Nd O", "tags": "10011110111001011101001010100101101010011100011111101000111000010011101011221221211222222111112112122221121222212121111222111111212221212121112211111111111111111111", "positions_angstrom": [[8.087, 2.626, 11.244], [10.06, 7.42, 6.123], [2.42, 7.739, 7.262], [3.634, 8.086, 9.639], [1.847, 1.124, 14.519], [0.623, 3.496, 9.221], [6.794, 6.163, 9.709], [6.4, 3.985, 6.669], [5.684, 0.13, 10.467], [2.27, 1.547, 11.776], [8.698, 3.624, 16.737], [7.18, 6.887, 5.817], [9.618, 8.591, 7.175], [5.411, 3.009, 15.092], [2.889, 2.609, 8.185], [0.687, 9.249, 9.588], [10.364, 4.395, 10.275], [7.59, 4.82, 9.359], [6.654, 5.325, 5.727], [0.817, 5.529, 10.92], [2.307, 5.9, 5.466], [6.117, 7.909, 5.086], [7.001, 6.896, 11.148], [0.992, 3.598, 6.66], [4.153, 4.298, 9.795], [8.722, 7.001, 5.257], [1.796, 10.476, 15.638], [6.251, 1.048, 8.233], [8.091, 9.01, 7.54], [3.915, 1.517, 11.914], [3.432, 8.661, 8.112], [1.912, 0.896, 10.367], [7.18, 3.661, 10.41], [0.709, 1.144, 8.107], [5.848, 8.038, 11.205], [4.889, 4.062, 7.239], [0.154, 7.213, 14.298], [2.571, 5.163, 7.94], [4.986, 8.916, 5.711], [3.932, 9.468, 11.967], [1.478, 0.036, 9.056], [3.363, 1.733, 14.514], [0.806, 8.001, 5.219], [0.138, 6.085, 6.884], [6.625, 2.439, 6.088], [7.983, 4.92, 17.368], [8.056, 1.251, 10.372], [10.024, 5.785, 13.872], [1.532, 0.692, 12.995], [9.163, 5.246, 9.585], [4.946, 0.256, 11.902], [2.778, 10.134, 8.104], [4.226, 8.088, 11.164], [1.266, 2.675, 7.994], [3.678, 4.028, 8.306], [6.469, 0.862, 6.609], [8.383, 7.737, 11.309], [3.948, 3.268, 14.452], [9.646, 8.15, 15.244], [7.447, 4.266, 7.869], [7.717, 10.283, 6.552], [4.834, 8.659, 7.317], [3.55, 8.438, 5.025], [6.954, 0.376, 9.533], [1.484, 5.181, 6.714], [7.299, 7.582, 7.302], [1.767, 3.057, 12.02], [7.771, 9.544, 9.038], [0.895, 2.316, 15.097], [5.354, 0.035, 5.684], [6.107, 0.32, 13.018], [2.321, 7.546, 5.647], [3.397, 2.468, 17.494], [3.167, 9.75, 18.66], [3.513, 4.332, 23.728], [5.958, 7.826, 23.775], [7.76, 1.204, 20.058], [6.278, 6.074, 21.963], [7.394, 0.826, 22.243], [9.969, 4.31, 19.685], [3.557, 6.071, 21.767], [1.085, 8.603, 17.601], [1.799, 7.678, 20.155], [8.811, 9.574, 21.766], [7.395, 4.325, 22.249], [8.765, 7.827, 23.724], [3.512, 0.827, 23.718], [2.146, 7.823, 22.245], [5.953, 0.822, 23.768], [1.486, 3.598, 16.807], [1.097, 2.614, 18.5], [10.166, 4.153, 16.262], [1.33, 9.543, 19.415], [8.123, 3.03, 15.358], [8.759, 0.828, 23.72], [5.729, 9.588, 18.148], [0.888, 5.842, 19.551], [10.059, 6.074, 23.352], [6.593, 6.545, 18.992], [2.146, 4.326, 22.249], [4.811, 9.572, 23.347], [6.276, 2.576, 21.961], [1.031, 9.575, 21.965], [6.356, 2.488, 19.463], [1.573, 7.005, 15.079], [5.957, 4.321, 23.779], [6.525, 7.796, 14.627], [8.805, 2.58, 21.767], [4.808, 6.073, 23.355], [2.143, 0.826, 22.248], [3.556, 2.582, 21.769], [8.342, 5.588, 19.193], [7.398, 7.824, 22.249], [3.002, 2.559, 19.521], [1.027, 6.074, 21.958], [10.266, 0.212, 18.845], [4.738, 4.031, 19.164], [5.076, 7.924, 20.542], [9.748, 2.117, 19.569], [8.763, 4.332, 23.725], [3.559, 9.572, 21.763], [1.026, 2.575, 21.958], [8.575, 0.267, 14.764], [3.923, 6.654, 18.19], [2.266, 4.37, 20.189], [2.003, 0.881, 20.215], [2.423, 7.358, 16.831], [7.836, 2.472, 12.81], [10.058, 9.574, 23.354], [4.799, 6.142, 19.829], [0.708, 7.822, 23.775], [0.702, 0.826, 23.776], [4.808, 2.575, 23.354], [4.762, 1.314, 19.814], [0.706, 4.322, 23.775], [7.272, 4.16, 20.194], [3.515, 7.825, 23.717], [4.796, 9.722, 19.805], [10.057, 2.575, 23.352], [4.927, 3.945, 16.994], [3.117, 4.101, 15.618], [6.913, 1.444, 14.595], [6.282, 9.573, 21.955], [8.805, 6.076, 21.766], [5.256, 6.248, 13.801], [3.917, 8.433, 16.132], [4.076, 4.27, 13.22], [-0.013, 7.663, 10.852], [10.112, 10.11, 16.432], [6.316, 2.673, 17.537], [9.778, 6.92, 19.143], [9.828, 3.606, 13.793], [8.908, 2.445, 17.854], [5.916, 0.28, 15.73], [5.324, 5.611, 15.968], [0.176, 8.114, 12.918], [4.075, 0.074, 16.656], [3.707, 6.83, 12.039], [6.805, 5.906, 12.392], [2.951, 4.809, 11.41], [9.6, 3.355, 11.306], [6.0, 7.661, 16.865], [8.096, 8.842, 13.536], [1.607, 5.482, 17.684]]}, "notes_on_the_results": {"known_limit": "Where our DFT code holds a lanthanide's 4f shell in the core, it uses pslibrary's PAW files with an added f projector. That projector was set by agreement with VASP, so a repeat in VASP isn't wholly independent. "}, "run_times": ["melt and quench of 2 cells with the learned potential PET-MAD, 64 runs (164 atoms): 3,372 to 6,911 s each on 4 vCPUs (AMD EPYC).", "r²SCAN relaxation in our DFT code, 128 runs (164 atoms): 130 to 1,704 s each on 16 vCPUs (AMD EPYC, Intel Xeon).", "HSE06 single point in our DFT code, 4 runs (164 atoms): 450 to 790 s each on 16 vCPUs (AMD EPYC)."]}